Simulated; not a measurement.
{"formula": "Y5FeAg2", "space_group": "Pbam", "property": "magnetic ground state among collinear orders", "method": {"name": "r²SCAN", "program": "dft", "known_error": "On metals of V to Ni other than oxides and halides in our tests, it told rightly whether a magnet has a net moment or is an antiferromagnet in 82 of 96, made strong magnets' net moments 14% too large on average, and gave moments to 13 of 22 that have no magnetic order. Its competing phases and elements may have used any of our builds. Put on one zero, their energies agreed within 0.13 meV per atom in nine of ten, but about one magnetic run in fifty ended in another state."}, "notes": ["The moments are spins alone, and a site's is that within a sphere whose radius is about 0.4 of its atom's shortest bond.", "A label such as Y2 counts that element's sites, in the structure's order.", "r²SCAN puts the magnetic metals Cr, Fe and Co too low in energy beside many of their compounds, so one that has been made can seem unstable, most of all where that element is among its competing phases.", "Plain r²SCAN's moments in the antiferromagnetic metals that we tested were about right where the measured ones are large, but 1 to 2 μB too high where those are about 2 μB or less. Plain r²SCAN also gives moments, small or large, to many metals that have no magnetic order."], "caution": "Some of these results are doubtful; see the notes after them.", "values": {"magnetic_order": "antiferromagnetic", "kind_of_order_is_decided_in_this_method": true, "net_moment_μB_per_formula_unit": 0.0, "site_moments_μB": {"Y2": [0.12, -0.12], "Y3": [0.15, -0.15], "Fe": [2.27, -2.27]}, "list_of_orders": [{"order": "the ground state's order (spins opposed in none of the Fe–Fe pairs at 5.01 Å, all at 6.84 Å and none at 6.90 Å)", "energy_meV_per_magnetic_atom": -11.1}, {"order": "spins opposed in all of the Fe–Fe pairs at 5.01 Å, all at 6.84 Å and none at 6.90 Å", "energy_meV_per_magnetic_atom": -5.8}, {"order": "spins opposed in none of the Fe–Fe pairs at 5.01 Å, half at 6.84 Å and all at 6.90 Å", "energy_meV_per_magnetic_atom": -5.4}, {"order": "spins opposed in all of the Fe–Fe pairs at 5.01 Å, half at 6.84 Å and none at 6.90 Å", "energy_meV_per_magnetic_atom": -4.3}, {"order": "parallel spins on Fe", "energy_meV_per_magnetic_atom": 0}]}, "structure": {"cell": {"a": 6.899, "b": 11.814, "c": 5.009}, "sites": [["Y", "2a", 0, 0, 0], ["Y", "4g", 0.1397, 0.2944, 0], ["Y", "4h", 0.1766, 0.5927, 0.5], ["Fe", "2c", 0, 0.5, 0], ["Ag", "4h", 0.1001, 0.8522, 0.5]], "relaxed_in": "r²SCAN", "starting_structure": "a guess, made by putting other elements into a known structure and scaling its cell"}, "ground_state": {"method": "r²SCAN", "program": "dft", "energy_above_hull_meV_per_atom": 101}, "notes_on_the_results": {"notes": ["By their coarse meshes of k-points, the list's energies can be several meV off.", "Spins are parallel out to 5.01 Å, and opposed in all of the Fe–Fe pairs at 6.84 Å and in none at 6.90 Å. The spins form alternating (010) layers, 5.9 Å apart.", "This is the lowest state found from 19 collinear starts. The list's distances and energies, per Fe, are from rougher runs with fewer k-points, on the structure relaxed from parallel spins. With the full k-points, and relaxed only where that promised a gain, this state lies 6.6 meV per Fe below the state whose large Fe spins are parallel. Relaxing this order promised next to no gain, so its structure is the one to which the parallel start relaxed. The list leaves out further states, from −3.7 up."]}}